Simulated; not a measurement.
{"step": "Ni(CH2CHCH2)(Cp)* → Ni(CH2CHCH)(Cp)* + H*", "covered_by": "N(CH3)2*, 3 in the cell, or 2.9 a nm²", "abbreviations": {"Cp": "cyclopentadienyl, C5H5"}, "face": "δ-Ni₂Si(100)", "about": "Part of a network of reactions for the thermal atomic layer deposition of Ni2Si on itself. The slab was cut from the crystal at rev-vdW-DF2's lattice (a = 5.016, b = 3.715, c = 7.040 Å), and is 6.9 Å thick, with its lowest 44% of atoms held and Ni outermost. In rev-vdW-DF2 it had the lowest surface energy, by only 1 to 3%, of 57 endings of 9 low-index faces that aren't polar, each in its smallest cell, at chemical potentials midway between those of the film's equilibria with its two neighbouring solids. In rev-vdW-DF2's tests of this slab with Cl, CO and an adatom, a finer k-mesh than the energies' moved an energy of adsorption by up to 0.007 eV (0.5%), a wider cell (where the site was the same) by 0.009 eV (0.7%), and more held layers by 0.07 eV (5.0%), where the percentages are of those energies' mean size. The film is taken to be this form of the crystal, though it may grow in another, or be amorphous.", "method": "Plane-wave PAW DFT in our DFT code. rev-vdW-DF2 made the structures and vibrations, from starts that learned potentials proposed, and r²SCAN+rVV10, optB88-vdW and RPBE are single points on those structures. optB88-vdW is close kin to rev-vdW-DF2, so their agreement shows little. RPBE has no dispersion, so it binds large fragments too weakly, to the slab and to each other. A star marks what is adsorbed. Energies are electronic, with no zero-point energy unless they say so. PET-MAD ran with D3 dispersion. The slab is Ni48Si24, with its lowest 32 atoms held, in a cell of 1.05 nm² by 22.5 Å, with a dipole correction. Its k-mesh is 2×2 shifted for structures and 3×3 for energies, which are extrapolated from a Gaussian smearing of 0.2 eV. Each energy had a search for lower electronic states. rev-vdW-DF2's also tested for a magnet, and the other methods have spin only where it found one. In a bond or a structure the slab's atoms are marked (s) and the layer's (l), and z is from the slab's highest atom under the layer alone. Atoms count as bonded within 1.22 times the sum of their covalent radii plus 0.1 Å, and hollows of different stacking aren't told apart. Wavenumbers are with the slab held still, so by the reduced mass the stretch of a bond to one of its atoms is too low, by up to about half where that atom is much the lighter. The layer is held still too, so the stretch of a heavy atom's bond to one of its light atoms can be several times too low. The layer's copies are spectators, and whatever the equation names is added to them. Every structure has that same count, which stay whole on the slab but are arranged anew, and its energy is taken against the layer alone, as its own search arranged it, which needn't be the lowest way. What is added can squeeze the spectators into the rest of a small cell, which can cost more than on a wide face at this coverage. Only a metal atom that is added, bare or in a complex, may bond to spectators, and not if one of its ligands is their like. Any other bond to one counts as another species, and so as another step. Whether such a layer would form, or last at a process's temperature, isn't tested here. Each reactant and product is at its lowest found, in a cell of its own with the whole layer. But Ni(CH2CHCH2)(Cp)* was sought by landing the free molecule, so a lower form may lie behind a barrier. A path may pass through such a form, and the values still count from the given one.", "the_layer_alone_in_rev-vdW-DF2": {"copies_by_their_bonds": {"N to 1 Ni and 1 Si": 3}, "it_rebuilds_the_face": "It moves atoms of the slab by up to about 0.8 Å."}, "search": "The learned potential PET-MAD began 18 scans and 40 guesses with the bonds half made, tried tops in 80 further arrangements of the spectators, and refined the lowest. DFT tried 3 of its lowest paths, and a lower one may exist. Moves between sites, of the spectators too, are taken to be faster than the step.", "known_errors": ["Against 15 barriers of small molecules on Ru, Rh, Ir and NiAl, derived from measurements (three are those of functionals that match molecular beams, one of them RPBE), the mean absolute error was 0.41 eV (46% of the mean size) in rev-vdW-DF2, 0.50 (55%) in r²SCAN+rVV10, 0.35 (39%) in optB88-vdW and 0.16 (18%) in RPBE. On average rev-vdW-DF2 put the 7 from the gas 0.56 eV (77%) too low, the 5 splittings on the surface 0.29 eV (31%) too low and the 3 recombinations 0.28 eV (22%) too high. In rev-vdW-DF2, 29 differences between them of over 0.2 eV (0.87 on average) were 58% off, and 86% had the right sign. So rev-vdW-DF2 missed our pass mark (0.2 eV and 25%, with differences under 50% off and 85% right in sign). RPBE met it. Trends between faces are barely tested. No measured case had a halogen, a precursor or a large ligand, or was on Mo or a silicide.", "In all 26 whole reactions that were checked against tabulated enthalpies (of metal halides, carbonyls and RuO₄), all four methods put the way from the gaseous precursor to the film too far uphill, by a mean 1.6 to 1.9 eV a molecule (47% to 57% of the mean size). Their spread doesn't show this error, and how it's shared among the steps is unknown.", "That check is of clean faces. Among spectators only two values were checked, water's binding among O on Ru and CO's barrier to burning among O on Rh (with 0.44 of a layer, against the measured 0.5), and the mean absolute error was 0.18 eV (20% of the mean size) in rev-vdW-DF2, 0.33 (37%) in r²SCAN+rVV10, 0.18 (21%) in optB88-vdW and 0.27 (30%) in RPBE. These are too few for a pass.", "A lower arrangement may exist. A fragment that is no step's reactant has seldom had such a start.", "Of 161 random states and tops on covered faces, a search twice as long from another seed found one lower by over 0.1 eV for 29 (18%), by 1.12 eV at most, and only a higher one for 25. It found one for 1 of the 2 that had none.", "In 14 random cases with no spin in the narrower cells, VASP's r²SCAN+rVV10 gave the saddles' heights over their two ends within 0.008 eV of this program's on average (1.0% of their mean size), and 0.04 eV at worst."], "outcome": "The top is a saddle that was converged on DFT's forces, with a negative curvature along its mode. DFT relaxations from its two sides gave the structures before and after it. Those could stop at 0.05 eV/Å, so either may be a shelf and no true minimum.", "top_above_the_reactants_eV": {"covered": {"rev-vdW-DF2": 0.69, "r²SCAN+rVV10": 0.74, "optB88-vdW": 0.72, "RPBE": 0.74, "range": "0.05 eV, 7% of their mean size (0.05 eV without RPBE)"}, "clean": {"rev-vdW-DF2": 0.45, "r²SCAN+rVV10": 0.44, "optB88-vdW": 0.53, "RPBE": 0.53}}, "top_above_the_free_molecule_eV": {"covered": {"rev-vdW-DF2": -0.64, "r²SCAN+rVV10": -0.87, "optB88-vdW": -0.49, "RPBE": 2.23, "range": "3.10 eV, 293% of their mean size (0.38 eV without RPBE)", "signs": "differ, but only by RPBE's"}, "clean": {"rev-vdW-DF2": -2.8, "r²SCAN+rVV10": -3.12, "optB88-vdW": -2.57, "RPBE": -0.76}}, "rise_of_the_top_from_the_clean_face_eV": {"rev-vdW-DF2": 2.17, "r²SCAN+rVV10": 2.26, "optB88-vdW": 2.08, "RPBE": 2.99, "range": "0.91 eV, 38% of their mean size (0.18 eV without RPBE)", "signs": "agree"}, "entrance": "PET-MAD pressed the molecule through the layer onto the slab and lifted it off in several ways, and DFT relaxed only the highest point of the lowest one or two, with the height of its centre held and springs that keep its bonds from stretching far, which can raise it. A point whose layer then moved by over 0.8 Å is passed over, so the easiest way in may be lower. It lay 5.7 Å from the slab, and at -0.21 eV against the free molecule in rev-vdW-DF2. So no clear barrier over the gas was seen, but the potential may hide one further in. The layer moved by up to 0.3 Å in that relaxation, so a point further in may lie higher.", "rates": {"about": "By transition-state theory, at kT/h over the highest in free energy of the top and the two sides, with no tunnelling, diffusion or count of equivalent paths. Where two fragments meet, a constant is per site, and is to be multiplied by both coverages. The adsorbate's atoms vibrate harmonically on a rigid slab, with imaginary modes and those under 50 cm⁻¹ raised to that, which understates the entropy of what is loosely bound. They leave out the layer's own vibrations and the entropy of its arrangements. The products apart have no energy here, so no rise to them is counted.", "°C": [200, 300, 400], "forward": {"rev-vdW-DF2_zero_point_change_to_the_top_eV": -0.12, "rev-vdW-DF2_prefactor_over_the_top_at_300_°C_per_s": "9.0e+12", "log10_rate_constant_per_s": {"rev-vdW-DF2": [6.8, 7.9, 8.7], "r²SCAN+rVV10": [6.4, 7.6, 8.4], "optB88-vdW": [6.6, 7.8, 8.6], "RPBE": [6.3, 7.5, 8.4], "range": [0.5, 0.4, 0.3], "range_without_RPBE": [0.4, 0.3, 0.3]}}, "from_the_gas": {"about": "Of an ideal gas that is trapped at every collision, and then either leaves or takes this step, on 15 sites a nm². It assumes a free way to where the path begins, which may be a ready hole in the layer, so the real chance may be orders of magnitude lower.", "collisions_per_site_and_s_at_10_Pa": [6300.0, 5700.0, 5300.0], "log10_chance_per_collision_if_the_way_in_is_free": {"rev-vdW-DF2": [-0.1, -0.5, -1.2], "r²SCAN+rVV10": [0.0, 0.0, -0.1], "optB88-vdW": [-0.8, -1.7, -2.3], "RPBE": [-29.7, -25.6, -22.7], "range": [29.7, 25.6, 22.6], "range_without_RPBE": [0.8, 1.7, 2.2]}}}, "in_rev-vdW-DF2": {"apart": {"Ni(CH2CHCH2)(Cp)*": "Ni to 4 Ni and 2 Si; C to 2 Ni; C to 1 Ni (×5)"}, "along_the_path": {"before": {"eV_against_the_top_on_the_structures_mesh": -0.69, "parting_C2–H3_Å": 1.13, "bonded": "Ni to 4 Ni and 2 Si; C to 2 Ni; C to 1 Ni (×4)"}, "top": {"eV_against_the_top_on_the_structures_mesh": 0.0, "parting_C2–H3_Å": 1.92, "bonded": "Ni to 4 Ni and 2 Si; C to 2 Ni; H to 1 Ni; C to 1 Ni (×4)"}, "after": {"eV_against_the_top_on_the_structures_mesh": -0.32, "parting_C2–H3_Å": 3.14, "bonded": "Ni to 4 Ni and 2 Si; C to 2 Ni; H to 2 Ni and 1 Si; C to 1 Ni (×4)"}}, "at_the_top": {"bonds_to_the_slab_Å": {"Ni1–Si(s)": [2.32, 2.39], "Ni1–Ni(s)": [2.55, 2.66, 2.68, 2.71], "C2–Ni(s)": [1.94, 1.99], "H3–Ni(s)": [1.46], "C10–Ni(s)": [2.1], "C12–Ni(s)": [2.1], "C16–Ni(s)": [2.13], "C18–Ni(s)": [2.15]}, "own_bonds_Å": {"C2–C5": 1.42, "Ni1–C7": 2.02, "C5–C7": 1.42, "C10–C12": 1.41, "Ni1–C14": 2.02, "C12–C14": 1.48, "C14–C16": 1.47, "C10–C18": 1.48, "C16–C18": 1.42}, "bader_charge_e": -0.72, "bader_charges_e": {"Ni1": 0.17, "C2": -0.27, "C5": -0.08, "C7": -0.15, "C10": -0.12, "C12": -0.12, "C14": -0.1, "C16": -0.13, "C18": -0.13}, "work_function_eV": {"the_layer_alone": 3.64, "with_it": 3.75}, "wavenumbers_cm-1": "508i 104 115 154 158 160 183 196 257 266 282 337 342 349 425 486 529 566 575 619 685 697 749 757 762 792 807 841 886 896 925 943 972 978 1006 1051 1061 1063 1223 1227 1233 1258 1301 1354 1379 1390 1451 2038 2964 2982 3008 3017 3095 3121 3131 3141 3147", "to_the_nearest_spectators_Å": ["H3–H(l) 1.72", "H3–H(l) 2.02", "H11–H(l) 2.05"], "structure_Å": "Ni1 0.00 0.00 0.45; C2 -0.21 -3.15 1.18; H3 -1.96 -3.92 1.32; H4 0.50 -3.85 1.63; C5 -0.21 -1.89 1.85; H6 0.62 -1.74 2.55; C7 -1.20 -0.86 1.81; H8 -1.28 -0.20 2.68; H9 -2.17 -1.13 1.40; C10 1.83 3.14 1.75; H11 1.99 4.19 2.01; C12 0.60 2.47 1.87; H13 -0.32 2.91 2.24; C14 0.86 1.02 1.96; H15 0.42 0.53 2.84; C16 2.32 0.86 1.89; H17 2.81 -0.03 2.29; C18 2.92 2.14 1.76; H19 3.93 2.38 2.07; Ni(s) -0.38 -0.48 -2.03; Ni(s) 1.26 1.33 -1.51; Si(s) 1.87 -0.78 -0.82; Si(s) -0.88 1.80 -0.73; Ni(s) 0.28 -2.43 -0.61; Ni(s) -2.42 0.08 -0.77; Ni(s) -1.40 -4.08 -0.02; Ni(s) 0.75 3.33 -0.03; Ni(s) 3.27 0.98 -0.01; H(l) -3.00 -3.21 2.48; H(l) -1.00 -5.40 2.29; H(l) 3.79 4.98 2.57"}}, "notes": ["Ni(CH2CHCH2)(Cp)* is bound differently on the clean face (Ni to 3 Ni and 2 Si; C to 2 Ni; C to 1 Ni (×5)), so the two faces' values are of unlike states.", "In RPBE the reactant lies above the free molecule at this structure, so barriers and rates from that state mean little there."], "doubts": ["Some of these results are doubtful; see the notes after them."], "notes_on_the_results": {"doubts": ["Ni(CH2CHCH2)(Cp)* has a ring that lies on the surface, and holds its Ni by only one carbon, so it's well on the way to splitting.", "Ni(CH2CHCH2)(Cp)* on the clean face has a ring that lies on the slab, and holds its Ni by only one carbon, so it's well on the way to splitting.", "The top, with the layer, moves an atom of the slab by about 0.84 Å, so it doesn't simply lie on the face as that was cut."]}, "run_times": ["a search for a fragment's layers with the learned potential PET-MAD (144 atoms): 4,009 s on 16 vCPUs (AMD EPYC).", "anneals by molecular dynamics, and relaxations with a learned potential, and not DFT (99 atoms): 68 s on one shared H100.", "relaxations with a learned potential, and not DFT (99 atoms): 1 s on one shared H100.", "rev-vdW-DF2 relaxation of a slab in our DFT code, 5 runs (99 atoms): 47 to 256 s each on 16 vCPUs (AMD EPYC, Intel Xeon).", "rev-vdW-DF2 single point on a slab in our DFT code, with a search for lower electronic states, 3 runs (99 atoms): 79 to 365 s each on 16 vCPUs (AMD EPYC, Intel Xeon).", "a search for a fragment's poses with the learned potential PET-MAD (91 atoms): 1,487 s on 16 vCPUs (AMD EPYC).", "a search for a step's saddles with the learned potential PET-MAD, 2 runs (91 to 118 atoms): 1,036 to 1,169 s each on 16 vCPUs (AMD EPYC).", "a search for a fragment's poses among spectators with the learned potential PET-MAD (118 atoms): 2,379 s on 16 vCPUs (AMD EPYC).", "rev-vdW-DF2 search for a saddle and its ends in our DFT code, with the learned potential PET-MAD choosing the steps (118 atoms): 5,355 s on 16 vCPUs (Intel Xeon).", "r²SCAN+rVV10 single point on a slab in our DFT code, with a search for lower electronic states, 2 runs (99 to 118 atoms): 120 to 378 s each on 16 vCPUs (AMD EPYC, Intel Xeon).", "optB88-vdW single point on a slab in our DFT code, with a search for lower electronic states, 2 runs (99 to 118 atoms): 104 to 156 s each on 16 vCPUs (Intel Xeon).", "RPBE single point on a slab in our DFT code, with a search for lower electronic states, 2 runs (99 to 118 atoms): 99 to 137 s each on 16 vCPUs (Intel Xeon).", "rev-vdW-DF2 single point on a slab in our DFT code, with a search for lower electronic states (118 atoms): 455 s on 32 vCPUs (Intel Xeon).", "rev-vdW-DF2 force constants of an adsorbate by finite differences in our DFT code, 4 runs (118 atoms): 693 to 1,623 s each on 16 vCPUs (AMD EPYC, Intel Xeon)."]}